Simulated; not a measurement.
{"formula": "Fe2WO6", "space_group": "Pbcn", "property": "lattice thermal conductivity", "of": {"temperature_K": 300}, "method": {"name": "the phonons' Boltzmann equation with three-phonon, four-phonon and isotope scattering but none by spins, and wave-like tunnelling between branches, on forces from r²SCAN+U", "program": "The DFT code, phono3py 4.13 and FourPhonon 1.3, with our own scripts for the force constants", "known_error": "In our test of r²SCAN near 300 K on 44 crystals that are bonded in three dimensions, it lay typically 13% above single crystals' measured values and 50% above polycrystals', and one in ten was off by a factor of 2. None of those was a metal or a magnet, or held hydrogen."}, "notes": ["The conductivity is a mean over directions, for the perfect lattice as it is at 0 K, whether or not that survives to this temperature.", "The force constants were fitted to the forces in 40 randomly displaced supercells, with Born charges found by perturbation theory with PBEsol+U, on the crystal as relaxed in that, with a U of 3.5 eV on Fe and 6.2 eV on W.", "The forces are those of the antiferromagnetic state that was calculated, at 0 K. Heat that the spins carry is left out, and so is their scattering of phonons. That scattering would lower the lattice's part, above all where the spins are disordered. In our test at 300 K, MnF₂, MnO and MnTe, and NiO and Fe₂O₃ with a U, came out at 0.7 to 1.4 times their measured conductivities, but Cr₂O₃ at 3.4 times.", "The strongest bonds set the cubic forces' share, which says little of a loosely held atom.", "The carriers' medians are weighted by the heat that each mode carries, and that of the free path needn't be the product of the other two. These medians follow whichever modes still carry the heat, so more scattering can raise them.", "Branches are counted from the lowest at each wavevector.", "The phonons' mesh has 147 wavevectors, and a listed mode's share of the heat is that of all its equivalent wavevectors together. The modes nearest Γ also stand for the longer waves that the mesh misses, so their shares, and those of the lowest frequencies, depend on the mesh.", "Tunnelling between branches is in the conductivity, and is left out of the shares of the heat and of the medians.", "An element's sites are numbered in the order in which the structure lists them.", "The heat capacity and the diffusivity too are the vibrations' alone.", "Wavevectors q are in the reciprocal axes of the conventional cell.", "The values leave out spin–orbit coupling.", "The remaining notes are on the crystal's structure and ground state.", "In our tests on oxides, the gap in r²SCAN with a U missed measured ones by 0.5 eV on average, and was about as often too wide as too narrow.", "r²SCAN+U can choose the wrong magnetic order, or give one to a crystal that really has none."], "structure": {"cell": {"a": 4.576, "b": 16.739, "c": 4.977}, "sites": [["Fe", "4c", 0, 0.0554, 0.25], ["Fe", "4c", 0, 0.7247, 0.25], ["W", "4c", 0, 0.3858, 0.25], ["O", "8d", 0.2237, 0.2975, 0.0829], ["O", "8d", 0.2269, 0.3739, 0.5689], ["O", "8d", 0.2379, 0.0412, 0.5952]], "relaxed_in": "r²SCAN+U (U = 2.5 eV on Fe and 3 eV on W)", "starting_structure": "a measured one from the Crystallography Open Database"}, "values": {"conductivity_W_per_m_K": 4.9, "conductivity_by_axis_W_per_m_K": {"a": 4.9, "b": 3.5, "c": 6.2}, "isotopically_pure_conductivity_W_per_m_K": 4.9, "conductivity_in_100_nm_grains_W_per_m_K": 3.4, "conductivity_by_axis_within_one_100_nm_grain_W_per_m_K": {"a": 3.6, "b": 2.2, "c": 4.5}, "frequency_below_which_heat_is_carried_in_100_nm_grains_cm-1": {"50%": 78, "90%": 248}, "percent_of_heat_by_the_lowest_three_branches_in_100_nm_grains": 38, "lattice_thermal_diffusivity_mm2_per_s": 1.7, "isochoric_heat_capacity_MJ_per_m3_K": 2.94, "heat_carriers": {"median_free_path_nm": 44, "median_speed_km_per_s": 3.1, "median_lifetime_ps": 9.2, "percent_of_heat_capacity_that_carries_half_the_heat": 0.45}, "frequency_below_which_heat_is_carried_cm-1": {"50%": 67, "90%": 191}, "percent_of_heat_by_frequency_cm-1": {"0 to 50": 38, "50 to 100": 38, "100 to 150": 10, "150 to 200": 4, "200 to 250": 3, "250 to 300": 2, "over 300": 4}, "percent_of_heat_by_branch": {"1": 20, "2": 20, "3": 5, "4": 19, "5": 7, "6": 1, "7 to 108": 28}, "modes_that_carry_the_most_heat": [{"branch": 4, "at": "q = (0, 1/3, 0)", "equivalent_wavevectors": 2, "frequency_cm-1": 44, "speed_km_per_s": 6.6, "lifetime_ps": 29, "percent_of_heat": 5.6}, {"branch": 4, "at": "q = (0, 0, 1/7)", "equivalent_wavevectors": 2, "frequency_cm-1": 67, "speed_km_per_s": 6.5, "lifetime_ps": 16, "percent_of_heat": 4.7}, {"branch": 4, "at": "q = (1/7, 0, 0)", "equivalent_wavevectors": 2, "frequency_cm-1": 64, "speed_km_per_s": 5.7, "lifetime_ps": 17, "percent_of_heat": 4.3}, {"branch": 2, "at": "q = (0, 1/3, 0)", "equivalent_wavevectors": 2, "frequency_cm-1": 24, "speed_km_per_s": 3.6, "lifetime_ps": 69, "percent_of_heat": 4.0}, {"branch": 5, "at": "q = (0, 1/3, 1/7)", "equivalent_wavevectors": 4, "frequency_cm-1": 79, "speed_km_per_s": 6.2, "lifetime_ps": 9.2, "percent_of_heat": 3.9}, {"branch": 1, "at": "q = (0, 1/3, 1/7)", "equivalent_wavevectors": 4, "frequency_cm-1": 42, "speed_km_per_s": 3.3, "lifetime_ps": 27, "percent_of_heat": 3.4}, {"branch": 1, "at": "q = (1/7, 1/3, 0)", "equivalent_wavevectors": 4, "frequency_cm-1": 38, "speed_km_per_s": 2.9, "lifetime_ps": 32, "percent_of_heat": 3.3}, {"branch": 1, "at": "q = (0, 0, 1/7)", "equivalent_wavevectors": 2, "frequency_cm-1": 34, "speed_km_per_s": 3.5, "lifetime_ps": 38, "percent_of_heat": 3.3}], "heat_capacity_weighted_anharmonic_linewidth_percent_of_frequency": 2.6, "cubic_forces_at_classical_thermal_displacements_percent_of_harmonic": 15, "four_phonon_percent_of_heat_carrying_phonons_scattering": 6, "tunnelling_percent_of_conductivity": 13}, "ground_state": {"method": "r²SCAN+U", "program": "dft", "energy_above_hull_meV_per_atom": 10, "magnetic_order": "antiferromagnetic"}, "notes_on_the_results": {"notes": ["The conductivity would be 6% higher without four-phonon scattering, and unchanged in the relaxation-time approximation.", "Our own correction for the longest sound waves, which phono3py's mesh samples poorly, gives 17% of the conductivity.", "The grains' walls are taken to scatter every phonon. The conductivity in grains includes 0.66 W/(m K) of tunnelling, which was calculated again with the walls' scattering added to the modes' widths. The values by axis within one grain include tunnelling.", "Tunnelling isn't calculated again for the mean values without four-phonon scattering and with one isotope of each element, but is held at 0.66 W/(m K).", "By the fitted force constants, the lowest optical mode at Γ is 41 cm⁻¹, moving the atoms mostly along a, with 66% of its kinetic energy on W and 25% on Fe (20% on Fe1); and the lowest mode of the waves that double the cell, at q = (0, 1/2, 0), is 29 cm⁻¹, moving the atoms mostly along a, with 54% of its kinetic energy on W, 27% on Fe (16% on Fe1 and 11% on Fe2) and 19% on O. Under 40 cm⁻¹ the fit can be off by tens of cm⁻¹, and can hide a weak instability. A mode can be low because its atoms are heavy, so these shares needn't show which atom is held most loosely.", "A separate calculation of its harmonic spectrum, by frozen waves, found no imaginary mode at its own wavevectors."]}, "run_times": {"this_property": ["Drawing of randomly displaced supercells: 4 s on 4 vCPUs (AMD EPYC).", "r²SCAN+U single point, 44 runs (spin-polarised): from 20 s (108 atoms, 4 k-points) to 1.8 min (180 atoms, 4 k-points) on 16 vCPUs (AMD EPYC), summing to 37 min.", "PBEsol+U single point (36 atoms, 24 k-points, spin-polarised): 43 s on 4 vCPUs (AMD EPYC).", "PBEsol+U single point (36 atoms, 112 k-points, spin-polarised): 34 s on 16 vCPUs (AMD EPYC).", "PBEsol+U relaxation (36 atoms, 24 k-points, spin-polarised, 6 steps): 24 s on 16 vCPUs (AMD EPYC).", "PBEsol+U single point with band energies, 2 runs (36 atoms, 112 k-points, spin-polarised): 59 s (bands at 40 k-points) and 71 s (bands at 78 k-points) on 16 vCPUs (AMD EPYC).", "PBEsol+U DFPT permittivity and Born charges with their ground state (36 atoms, 36 k-points, further k-points of its own for the field's response, spin-polarised): 2.2 min on 16 vCPUs (Intel Xeon).", "phono3py and FourPhonon, phonon Boltzmann transport with three-phonon scattering and randomly sampled four-phonon processes, after a fit of force constants to given forces (36 atoms, 147 three-phonon q-points): 11 min on 16 vCPUs (AMD EPYC).", "Together these used 14 vCPU-hours."]}}